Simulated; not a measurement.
{"formula": "Zr4RuBi2", "space_group": "I4/mcm", "property": "Mössbauer parameters", "of": {"nucleus": "99Ru"}, "method": {"name": "r²SCAN", "program": "dft", "known_error": "In our tests its isomer shifts missed 11 measured ones by 0.06 mm/s on average, of a range of 1.9."}, "notes": ["The parameters are for atoms at rest. Velocities are for the γ ray of 89.4 keV. The coupling is eQVzz, for the excited level's tabulated quadrupole moment Q of +231 mb (Stone, IAEA, INDC(NDS)-0833, 2021).", "The hyperfine field rests on the calculated magnetic order, leaves out its orbital and dipolar parts, which can be as large, and isn't given as a value. In our tests on two oxides, with parallel spins, it was 0.9 and 2.9 times the measured one.", "The isomer shift is against Ru metal, from the density at the nucleus by a straight line that is fitted to the measured shifts of 11 sites. Four of those are complex ions, which we calculated in salts of our own choice. We haven't compared this nucleus's calculated couplings with measured ones.", "Spin–orbit coupling is left out, which can move the gradients at and beside Bi. In our tests it moved some heavy elements' by next to nothing, and Bi's in Bi₂Se₃ by over half.", "The gradients are those of the magnetic state, whose order, uneven filling of the orbitals or slight distortion can give a site a gradient or an asymmetry that the structure's symmetry forbids."], "caution": "The crystal's structure or ground state is in some doubt; see the notes after the results.", "structure": {"cell": {"a": 11.136, "c": 5.462}, "sites": [["Zr", "16k", 0.0831, 0.2002, 0], ["Ru", "4a", 0, 0, 0.25], ["Bi", "8h", 0.1412, 0.6412, 0]], "relaxed_in": "r²SCAN", "starting_structure": "a guess, made by putting other elements into a structure that a learned potential had relaxed, and scaling its cell"}, "values": {"sites": {"Ru": {"isomer_shift_mm_per_s": 0.28, "quadrupole_coupling_mm_per_s": -0.17, "Vzz_1e21_V_per_m2": -2.18, "asymmetry": 0, "Vzz_axis": "along c (towards a neighbouring Ru)", "contact_hyperfine_field_T": null}}}, "ground_state": {"method": "r²SCAN", "program": "dft", "energy_above_hull_meV_per_atom": 49, "magnetic_order": "ferromagnetic", "kind_of_order_is_decided_in_this_method": false}, "notes_on_the_results": {"notes": ["At Ru the calculation gives a contact hyperfine field of −5.0 T, counted as positive along the crystal's net spin moment.", "By Löwdin's projections, Ru's d orbitals hold 7.26 electrons, and dxy + dx²−y² − (dxz + dyz)/2 − dz² is +0.02, with z along the axis of Vzz. These counts move charge from anions to cations, so they compare only between sites with like neighbours, and to about 0.03 electron. A positive imbalance makes Vzz more positive, but uneven p orbitals, which aren't counted, often outweigh it.", "The remaining notes are on the crystal's structure and ground state.", "The magnetic order is undecided, since the lowest states are too close to rank with confidence. DFT often gives a metal weak moments that the real one lacks, so this one's may not be real."]}, "run_times": {"this_property": ["r²SCAN single point with electric field gradients, 2 runs (14 atoms, spin-polarised): 32 s (320 k-points) and 74 s (648 k-points) on 16 vCPUs.", "r²SCAN single point (14 atoms, 320 k-points, spin-polarised): 31 s on 16 vCPUs (AMD EPYC).", "Together these used 37 vCPU-minutes."]}}